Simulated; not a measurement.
{"material": "amorphous SiO₂/largely crystalline HfO₂ with an oxide layer of 75% C and 25% Ag", "family": "dipole layers between amorphous silica and largely crystalline hafnia", "design": {"dopant": "C", "codopant": "Ag", "share": 25}, "added_cations_1e14_per_cm2": {"Ag": 1.81, "C": 5.44}, "method": "Learned potentials made this structure. NEP89 quenched the two films, and PET-MAD relaxed them, and then, with every mass set to 25 u, melted the middle of the stack at 5000 K, held it at 3200 K for 4.5 ps, cooled it to 1400 K in 9 ps and then to 100 K, and relaxed it. r²SCAN at 500 eV (PAW, Γ point, dipole correction) then relaxed it for up to 12 steps, towards 0.12 eV/Å. Atoms tagged 0 stayed where the potentials put them, and those tagged 2 moved as one body. The undoped stacks' and crystalline oxides' values were calculated beforehand in the DFT code, with the same PAW files. A threshold shift is the vacuum step of a blank, which is the same stack with a layer of HfO₂, less this stack's. In trials with C alone, no chain of bonds joined the silica to the hafnia in 12 of 16 cells. The shift of such a cell is that of two separate faces with the oxide between them, and not of a bonded gate stack. About half of the carbon was free CO₂.", "check_against_measurements": "This method missed its check: for six elements, differences between mean shifts were 0.32 V off, where 0.25 was allowed and predicting no change gives 0.44. That supports a large change's direction, and not its size. The other quantities are unchecked. No measured shift was compared for Ag. No measured shift was compared for C.", "limits": "There is no silicon channel, gate metal or fixed charge, and the layer was put at the interface by hand. The potentials have no explicit long-range electrostatics. PET-MAD's energies favour large dipoles more than r²SCAN's do, so it probably exaggerates differences between layers. The slab's free faces can set its gap. The melt's height is fixed by an assumed volume for each oxide, which the added thickness mostly repeats.", "note": "This is one small glass. Its step scatters from glass to glass by 0.6 to 1.2 V, depending on the layer, so only the mean of many is a prediction. A state's shares are as the DFT code divides it among the atoms, and another division would give other shares.", "zero_of_the_shifts": "The blank only adds HfO₂ to HfO₂, which should shift nothing, yet its vacuum step lies 0.26 ± 0.05 V from that of the stack with no layer, for an unknown cause. So the zero of these shifts is unsure by about that much, and those from the blank were mostly more negative than the measured ones.", "threshold_shift_of_all_cells_V": {"mean": -0.97, "standard_error": 0.121, "cells": 117, "mean_from_the_stack_with_no_layer": -0.696}, "r2SCAN": {"vacuum_step_hafnia_less_silica_eV": -0.324, "slab_gap_eV": 3.542, "highest_filled_state_shares": {"O": 0.35, "Si": 0.01, "Hf": 0.01, "Ag": 0.62, "C": 0.01}, "lowest_empty_state_shares": {"O": 0.42, "Si": 0.04, "Hf": 0.14, "Ag": 0.39, "C": 0.02}, "threshold_shift_V": -0.692, "largest_force_left_eV_per_angstrom": 1.225, "dopants": {"Ag": {"effective_coordination_number": 2.56, "oxygen_bond_angstrom": 2.261, "share_of_its_oxygens_on_Si": 0.6, "share_of_its_oxygens_on_Hf": 0.6}, "C": {"effective_coordination_number": 2.23, "oxygen_bond_angstrom": 1.195, "share_of_its_oxygens_on_Si": 0.29, "share_of_its_oxygens_on_Hf": 0.21}}, "Si_O_Si_bridges": 44, "oxygens_on_one_Si": 8, "O_O_bonds": 0}, "structure_from_the_learned_potentials": {"cell_angstrom": [10.5, 10.5, 30.0], "elements": "O Si O O O Si Si Si Si O O Si O O O O Si O O O O O O Si O Si O O O O O Si O O O O Si O O Si O O Si O Si Si O O O Si Si Si Si O Si Si O Si O O O Si Si O O O O O O O O O O Hf O O O Hf Hf Hf O O O Hf O O O O Hf Hf Hf Hf O Hf Hf O O O O O Hf Hf O O O Hf Hf Hf O O O O O O O Hf O O O O O O O Hf O O Hf Hf Hf O O Hf O O O O Hf O O O O O O Hf O O Ag O O C O O O C Ag C O O O C O C O C O", "tags": "100111011111110000011000110101110111101010111000010100011101000001110001222211122121211111112122112221212221222211121112211212122111221122112212111111111111111111111", "positions_angstrom": [[4.467, 9.777, 12.014], [4.524, 10.298, 5.884], [1.972, 4.996, 6.43], [3.384, 0.181, 9.879], [4.835, 6.213, 9.957], [4.995, 2.807, 13.217], [3.104, 3.962, 7.0], [1.631, 7.556, 11.8], [5.864, 9.465, 11.222], [1.123, 8.123, 10.354], [0.618, 6.352, 12.313], [0.786, 10.394, 12.683], [4.979, 2.419, 14.777], [7.972, 5.577, 16.115], [4.598, 0.019, 7.522], [3.506, 0.895, 5.22], [0.924, 6.164, 6.895], [7.426, 4.479, 6.277], [9.435, 8.549, 8.594], [3.25, 7.166, 11.853], [7.103, 10.482, 11.643], [1.912, 10.171, 6.825], [0.801, 6.593, 8.464], [9.848, 1.529, 6.228], [1.246, 8.838, 12.731], [9.699, 5.8, 11.704], [3.828, 8.836, 5.66], [3.553, 6.882, 19.084], [4.62, 3.964, 6.333], [3.753, 3.879, 12.83], [7.216, 4.608, 10.733], [10.398, 7.54, 9.431], [3.237, 8.404, 8.178], [8.345, 2.299, 10.682], [8.388, 5.624, 12.736], [5.576, 5.748, 12.502], [3.566, 0.525, 11.49], [7.57, 10.186, 7.477], [1.794, 8.082, 17.016], [2.565, 8.672, 6.704], [9.802, 0.387, 12.158], [9.697, 3.078, 6.635], [10.489, 2.063, 17.283], [6.024, 7.924, 11.636], [6.946, 4.891, 12.305], [2.15, 1.126, 6.104], [9.974, 0.565, 7.541], [9.91, 5.659, 6.511], [6.497, 2.114, 6.864], [4.713, 4.713, 9.334], [7.138, 0.727, 6.293], [8.508, 0.755, 11.188], [8.919, 4.444, 6.983], [8.658, 4.427, 8.601], [4.135, 9.626, 8.807], [8.531, 3.855, 10.143], [5.522, 9.338, 9.621], [4.845, 6.8, 11.49], [6.092, 4.233, 8.479], [2.047, 0.714, 12.068], [2.488, 2.455, 6.999], [8.942, 10.105, 8.359], [6.124, 3.7, 6.936], [1.508, 7.546, 6.221], [8.492, 1.073, 5.449], [9.842, 4.353, 10.974], [8.878, 0.034, 9.848], [9.364, 6.836, 10.479], [3.309, 4.565, 8.465], [6.03, 0.002, 5.348], [0.724, 1.404, 5.371], [4.55, 1.678, 12.104], [3.555, 2.71, 22.962], [5.305, 3.827, 23.243], [0.058, 5.237, 22.761], [5.298, 5.198, 24.712], [3.553, 9.334, 19.167], [7.046, 0.224, 20.599], [7.048, 5.484, 20.635], [7.058, 1.244, 24.352], [7.055, 10.487, 22.77], [5.294, 4.086, 21.112], [1.804, 10.448, 24.724], [5.287, 2.793, 19.538], [7.052, 7.961, 22.953], [5.311, 9.331, 21.09], [5.292, 1.352, 20.956], [8.805, 9.333, 21.097], [1.803, 8.049, 19.486], [3.538, 0.234, 20.602], [0.054, 5.451, 20.631], [1.899, 2.884, 19.353], [3.543, 5.238, 22.761], [8.663, 2.875, 19.36], [8.808, 3.826, 23.246], [8.801, 5.2, 24.713], [8.819, 1.358, 20.748], [6.941, 1.629, 19.047], [8.81, 10.448, 24.722], [5.305, 10.448, 24.726], [5.302, 9.078, 23.253], [3.546, 5.49, 20.625], [3.552, 10.486, 22.769], [3.624, 1.637, 19.05], [0.057, 2.711, 22.964], [3.548, 6.489, 24.346], [1.805, 3.828, 23.249], [0.039, 0.204, 20.595], [0.056, 10.488, 22.765], [0.051, 7.962, 22.956], [5.309, 2.391, 24.772], [1.797, 7.641, 24.776], [8.729, 4.098, 21.077], [2.318, 4.278, 11.16], [7.905, 10.412, 15.026], [3.556, 1.241, 24.352], [0.04, 9.304, 19.163], [1.755, 1.361, 20.738], [5.294, 6.618, 20.918], [1.808, 2.39, 24.78], [5.303, 7.638, 24.774], [1.791, 9.337, 21.093], [6.981, 4.111, 19.121], [7.05, 6.491, 24.342], [1.805, 6.618, 20.913], [7.048, 5.237, 22.757], [5.305, 8.059, 19.492], [8.803, 9.079, 23.249], [0.057, 1.24, 24.353], [9.02, 2.751, 17.227], [7.051, 6.875, 19.113], [8.804, 8.037, 19.494], [7.059, 2.712, 22.959], [8.798, 7.641, 24.773], [7.065, 9.328, 19.15], [1.854, 4.098, 21.068], [1.801, 9.079, 23.25], [3.55, 7.962, 22.962], [8.776, 7.554, 17.015], [5.294, 7.725, 16.979], [1.802, 5.199, 24.723], [8.806, 2.391, 24.779], [8.809, 6.613, 20.917], [0.051, 6.493, 24.346], [3.988, 6.113, 15.95], [0.026, 3.989, 19.26], [7.041, 2.536, 15.936], [7.555, 8.209, 14.394], [0.703, 6.802, 15.425], [8.37, 6.556, 16.565], [0.694, 0.056, 14.325], [1.432, 2.829, 17.233], [6.511, 3.464, 13.001], [1.239, 7.438, 16.216], [3.207, 2.622, 15.981], [3.413, 3.998, 11.539], [3.595, 4.114, 19.12], [0.084, 0.74, 16.276], [0.024, 1.496, 18.834], [0.251, 1.092, 15.006], [0.064, 6.842, 19.094], [7.727, 9.312, 14.706], [0.048, 2.204, 14.573], [4.632, 6.909, 16.471], [4.481, 3.787, 10.696]]}, "structure_after_r2SCAN": {"cell_angstrom": [10.5, 10.5, 30.0], "elements": "O Si O O O Si Si Si Si O O Si O O O O Si O O O O O O Si O Si O O O O O Si O O O O Si O O Si O O Si O Si Si O O O Si Si Si Si O Si Si O Si O O O Si Si O O O O O O O O O O Hf O O O Hf Hf Hf O O O Hf O O O O Hf Hf Hf Hf O Hf Hf O O O O O Hf Hf O O O Hf Hf Hf O O O O O O O Hf O O O O O O O Hf O O Hf Hf Hf O O Hf O O O O Hf O O O O O O Hf O O Ag O O C O O O C Ag C O O O C O C O C O", "tags": "100111011111110000011000110101110111101010111000010100011101000001110001222211122121211111112122112221212221222211121112211212122111221122112212111111111111111111111", "positions_angstrom": [[4.424, 9.832, 11.992], [4.524, 10.298, 5.884], [1.972, 4.996, 6.43], [3.353, 0.184, 9.836], [4.803, 6.253, 9.944], [4.835, 2.875, 13.143], [3.104, 3.962, 7.0], [1.572, 7.614, 11.848], [5.828, 9.5, 11.228], [1.077, 8.15, 10.385], [0.544, 6.423, 12.357], [0.732, 10.475, 12.686], [4.632, 2.48, 14.672], [7.039, 6.731, 15.812], [4.598, 0.019, 7.522], [3.506, 0.895, 5.22], [0.924, 6.164, 6.895], [7.426, 4.479, 6.277], [9.435, 8.549, 8.594], [3.202, 7.251, 11.856], [7.054, 10.536, 11.618], [1.912, 10.171, 6.825], [0.801, 6.593, 8.464], [9.848, 1.529, 6.228], [1.187, 8.912, 12.78], [9.644, 5.835, 11.735], [3.828, 8.836, 5.66], [3.057, 7.788, 18.608], [4.62, 3.964, 6.333], [3.595, 3.938, 12.737], [7.176, 4.626, 10.732], [10.39, 7.538, 9.438], [3.237, 8.404, 8.178], [8.312, 2.326, 10.657], [8.304, 5.662, 12.73], [5.498, 5.78, 12.476], [3.507, 0.555, 11.439], [7.57, 10.186, 7.477], [1.266, 8.878, 16.578], [2.565, 8.672, 6.704], [9.745, 0.409, 12.129], [9.697, 3.078, 6.635], [10.08, 2.847, 16.846], [5.974, 7.961, 11.646], [6.869, 4.917, 12.3], [2.15, 1.126, 6.104], [9.974, 0.565, 7.541], [9.91, 5.659, 6.511], [6.497, 2.114, 6.864], [4.711, 4.749, 9.319], [7.138, 0.727, 6.293], [8.467, 0.789, 11.165], [8.919, 4.444, 6.983], [8.658, 4.427, 8.601], [4.135, 9.626, 8.807], [8.506, 3.886, 10.154], [5.513, 9.353, 9.623], [4.783, 6.85, 11.482], [6.092, 4.233, 8.479], [1.989, 0.73, 11.99], [2.488, 2.455, 6.999], [8.942, 10.105, 8.359], [6.124, 3.7, 6.936], [1.508, 7.546, 6.221], [8.492, 1.073, 5.449], [9.794, 4.383, 11.015], [8.826, 0.047, 9.834], [9.341, 6.835, 10.467], [3.309, 4.565, 8.465], [6.03, 0.002, 5.348], [0.724, 1.404, 5.371], [4.463, 1.735, 12.022], [3.054, 3.65, 22.489], [4.804, 4.767, 22.771], [-0.442, 6.177, 22.289], [4.798, 6.138, 24.24], [3.048, 10.251, 18.705], [6.555, 1.14, 20.127], [6.555, 6.406, 20.161], [6.557, 2.184, 23.88], [6.555, 11.427, 22.298], [4.799, 5.027, 20.631], [1.303, 11.388, 24.252], [4.787, 3.728, 19.063], [6.552, 8.901, 22.481], [4.813, 10.271, 20.612], [4.823, 2.29, 20.474], [8.295, 10.276, 20.62], [1.304, 8.961, 19.02], [3.05, 1.152, 20.14], [-0.449, 6.37, 20.153], [1.409, 3.782, 18.914], [3.043, 6.178, 22.289], [8.209, 3.802, 18.868], [8.308, 4.766, 22.774], [8.301, 6.14, 24.241], [8.317, 2.29, 20.233], [6.437, 2.523, 18.506], [8.31, 11.388, 24.25], [4.805, 11.388, 24.254], [4.802, 10.018, 22.781], [3.048, 6.413, 20.154], [3.051, 11.426, 22.297], [3.136, 2.54, 18.586], [-0.443, 3.651, 22.491], [3.048, 7.429, 23.874], [1.305, 4.768, 22.777], [-0.439, 1.116, 20.143], [-0.444, 11.428, 22.293], [-0.449, 8.902, 22.484], [4.808, 3.331, 24.3], [1.297, 8.581, 24.304], [8.254, 5.034, 20.593], [2.307, 4.577, 11.034], [7.466, 11.434, 14.642], [3.056, 2.181, 23.88], [-0.458, 10.211, 18.711], [1.285, 2.294, 20.32], [4.798, 7.552, 20.447], [1.307, 3.33, 24.307], [4.802, 8.578, 24.302], [1.298, 10.27, 20.618], [6.514, 5.007, 18.663], [6.55, 7.431, 23.87], [1.3, 7.548, 20.438], [6.547, 6.177, 22.285], [4.799, 8.976, 19.036], [8.303, 10.019, 22.777], [-0.443, 2.179, 23.881], [8.622, 3.52, 16.775], [6.545, 7.783, 18.625], [8.309, 8.961, 19.026], [6.559, 3.652, 22.486], [8.298, 8.58, 24.301], [6.558, 10.25, 18.677], [1.353, 5.034, 20.593], [1.3, 10.019, 22.777], [3.05, 8.901, 22.49], [8.153, 8.627, 16.571], [4.713, 8.838, 16.554], [1.301, 6.139, 24.251], [8.306, 3.331, 24.307], [8.306, 7.549, 20.448], [-0.449, 7.432, 23.874], [3.539, 7.21, 15.391], [-0.454, 4.896, 18.78], [6.208, 2.711, 16.241], [6.536, 9.338, 14.291], [-0.038, 7.464, 15.282], [7.582, 7.661, 16.216], [0.6, 0.32, 14.296], [0.998, 3.643, 16.773], [6.361, 3.506, 12.979], [0.594, 8.16, 15.941], [2.816, 3.056, 15.72], [3.337, 4.141, 11.455], [3.1, 5.02, 18.658], [-0.283, 1.453, 15.922], [-0.37, 2.368, 18.419], [0.193, 1.522, 14.7], [-0.45, 7.743, 18.606], [6.996, 10.387, 14.464], [0.262, 2.515, 14.037], [4.109, 8.008, 15.994], [4.424, 3.832, 10.664]]}, "run_times": ["melt and quench of 2 cells with the learned potential PET-MAD, 64 runs (165 atoms): 2,186 to 5,695 s each on 4 vCPUs (AMD EPYC, Intel Xeon).", "r²SCAN relaxation, 126 runs (165 atoms): 220 to 1,682 s each on 16 vCPUs (AMD EPYC, Intel Xeon).", "HSE06 single point, 4 runs (165 atoms): 579 to 944 s each on 16 vCPUs (AMD EPYC, Intel Xeon)."]}